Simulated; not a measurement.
{"material": "amorphous P₁O₂.₁₄N₀.₂₄ on monolayer MoS₂", "family": "amorphous insulators on monolayer channels", "design": {"channel": "MoS2", "host": "P", "guest": null, "share": 0.1, "nitrogen": 0.1}, "what": "one periodic stack of amorphous P₁O₂.₁₄N₀.₂₄ and monolayer MoS₂, with two interfaces", "formula": "Mo12H8N9O83P37S24", "method": "A stack is periodic, with one perfect trigonal prismatic sheet of 12 formula units between the two faces of a film of the insulator. The film was melted and quenched alone by the learned potential PET-MAD, with every mass set to 25 u, and four hydrogens on each face, which extra anions balance (two H₂O in an oxide). Restraints kept it within 21 Å, the anions apart, and each hydrogen on an anion near its face. That potential, with D3's dispersion, laid the sheet on the film and set the stack's height. Then r²SCAN+rVV10 relaxed its atoms for up to about eight steps at Γ, and r²SCAN at one other k-point lined up the sheet and the film's middle by the potentials at their atoms. The insulator's edges are medians over 4 cells of the glass alone, which PET-MAD quenched and r²SCAN relaxed. They are from PBE0 with 1/ε∞ of exact exchange, in one snapshot of PET-MAD's zero-point and 300 K vibrations. The sheet is cut from the 2H crystal, as r²SCAN+rVV10 relaxes that. Its edges are the free sheet's in HSE06, each moved as spin–orbit coupling moves r²SCAN's. The code is our DFT code, but for the crystal, the spin–orbit shifts and the glass's ε∞, which are VASP's.", "check_against_measurements": {"summary": "This method failed its check, against 20 barriers for holes by photoemission on MoS₂ and WS₂ of one or more layers. A change of insulator was 1.31 eV off (root mean square), where 0.5 was allowed and predicting no change gives 1.28. The values were 1.0 eV off, and the worst, one each of TiO₂ and ZnO, 2.5 eV. Three changes of channel on silica were 0.95 eV off, against 0.57. Six conduction edges by internal photoemission were from 0.4 eV too low to 1.4 eV too high. These figures are from before hydrogen was tethered to the anions in the melt. The channel's gap, which the barrier for electrons subtracts, is unchecked, as are the density, the permittivity and the bonds.", "properties": {}}, "caveats": ["The barriers rest on the dipoles of the film's faces, which the potential and the assumed amount of hydrogen set, and the standard errors leave that out. The potential feels no long-range field, and nothing keeps a film unpolarised. So a stack's barriers are for the film's middle, between faces whose own can differ by 2 eV. An insulator that is grown on a sheet may meet it quite differently, and its screening of the sheet's gap isn't included.", "A stack has a gap if r²SCAN gives it over 0.3 eV at its one k-point. The others are averaged in, and the mean is unsound if they are the majority.", "By our own rule, a cell is partly crystallised if its cations' strongest Bragg peak is over half a perfect crystal's. Glassy ones have 0.15 to 0.4 of it, and some lie between.", "The hybrid's gaps of these glasses can miss those of real films by about 2 eV either way. Silica's is 9.9 eV against a measured 8.9 (Afanas'ev and Stesmans, 2000).", "The quick quench leaves defects in some films, such as molecules of water, or silicon with under four anions."], "this_stack": {"electron_barrier_ev": 0.298, "hole_barrier_ev": 6.29, "r2scan_gap_at_one_k_point_ev": 0.796}, "mean_of_all_stacks": {"electron_barrier_ev": null, "hole_barrier_ev": null, "percent_with_a_gap": 43.75}, "partly_crystallised": false, "strongest_bragg_peak_of_the_cations": 0.255, "closest_pair_across_without_hydrogen": {"atoms": "S–N", "angstrom": 3.13}, "hydrogens_on_no_anion": 0, "oxygens_with_two_or_more_hydrogens": 2, "quench_ps": 15.6, "structure_from_learned_potential": {"lattice_angstrom": [[11.0, 0.0, 0.0], [-5.5, 9.526, 0.0], [0.0, 0.0, 28.51]], "sites_fractional": [["Mo", 0.1705, 0.683, 0.0503], ["S", 0.8366, 0.3507, 0.9963], ["S", 0.8379, 0.3496, 0.1056], ["Mo", 0.3368, 0.0165, 0.0506], ["S", 0.0024, 0.6819, 0.9964], ["S", 0.0043, 0.6845, 0.1051], ["Mo", 0.1703, 0.1839, 0.0505], ["S", 0.8369, 0.8496, 0.9962], ["S", 0.838, 0.8517, 0.1057], ["Mo", 0.3373, 0.5178, 0.0508], ["S", 0.0034, 0.1832, 0.9958], ["S", 0.0044, 0.1843, 0.1047], ["Mo", 0.5042, 0.8504, 0.0503], ["S", 0.1707, 0.5165, 0.9958], ["S", 0.1705, 0.517, 0.105], ["Mo", 0.5044, 0.3504, 0.052], ["S", 0.1703, 0.0165, 0.9959], ["S", 0.1701, 0.0184, 0.1049], ["Mo", 0.6711, 0.6842, 0.0512], ["S", 0.3397, 0.3519, 0.9971], ["S", 0.336, 0.351, 0.1057], ["Mo", 0.8372, 0.0167, 0.0507], ["S", 0.5046, 0.6835, 0.9962], ["S", 0.5039, 0.6848, 0.1054], ["Mo", 0.6704, 0.1829, 0.0508], ["S", 0.3374, 0.8504, 0.9957], ["S", 0.3372, 0.85, 0.1044], ["Mo", 0.8375, 0.5167, 0.0514], ["S", 0.5037, 0.1848, 0.9968], ["S", 0.5035, 0.1821, 0.1058], ["Mo", 0.0035, 0.8499, 0.0507], ["S", 0.6709, 0.5166, 0.9972], ["S", 0.6715, 0.5181, 0.1062], ["Mo", 0.0043, 0.3503, 0.0505], ["S", 0.6708, 0.0172, 0.996], ["S", 0.6708, 0.0165, 0.105], ["O", 0.733, 0.7047, 0.7159], ["O", 0.2006, 0.1825, 0.7326], ["O", 0.7997, 0.6133, 0.8338], ["O", 0.0493, 0.6828, 0.3414], ["N", 0.1678, 0.6694, 0.1983], ["O", 0.2654, 0.159, 0.3087], ["O", 0.9042, 0.6773, 0.6601], ["P", 0.6632, 0.7615, 0.7513], ["P", 0.5726, 0.3188, 0.7802], ["O", 0.1147, 0.8479, 0.8064], ["O", 0.289, 0.3343, 0.4714], ["N", 0.8628, 0.1916, 0.2622], ["O", 0.6563, 0.3789, 0.7385], ["O", 0.465, 0.7162, 0.2255], ["P", 0.3784, 0.4233, 0.5083], ["O", 0.135, 0.9844, 0.6372], ["P", 0.2385, 0.6425, 0.8489], ["P", 0.3171, 0.1423, 0.7254], ["O", 0.973, 0.1511, 0.7578], ["O", 0.6602, 0.3913, 0.8856], ["O", 0.0119, 0.9819, 0.2933], ["P", 0.8527, 0.11, 0.4759], ["O", 0.1407, 0.5521, 0.2918], ["O", 0.4759, 0.6679, 0.3327], ["P", 0.0061, 0.9872, 0.53], ["O", 0.5371, 0.8909, 0.3786], ["O", 0.0684, 0.1753, 0.3507], ["O", 0.7935, 0.8974, 0.7733], ["O", 0.9328, 0.9465, 0.3925], ["P", 0.1276, 0.1431, 0.3032], ["P", 0.1325, 0.1965, 0.7846], ["P", 0.8829, 0.7674, 0.6915], ["N", 0.1962, 0.3646, 0.7925], ["P", 0.0449, 0.5493, 0.4686], ["P", 0.1724, 0.6862, 0.311], ["P", 0.0538, 0.7485, 0.391], ["O", 0.8158, 0.079, 0.8313], ["O", 0.8797, 0.7567, 0.2456], ["O", 0.394, 0.9045, 0.2183], ["P", 0.4292, 0.0961, 0.574], ["O", 0.5484, 0.4174, 0.8147], ["P", 0.1243, 0.8291, 0.7514], ["P", 0.3807, 0.911, 0.4974], ["O", 0.4709, 0.9157, 0.7756], ["O", 0.3235, 0.5441, 0.7185], ["O", 0.4117, 0.2009, 0.771], ["P", 0.4615, 0.9345, 0.6427], ["P", 0.8142, 0.7899, 0.383], ["N", 0.9137, 0.0165, 0.4982], ["O", 0.4821, 0.8227, 0.6257], ["O", 0.798, 0.0466, 0.352], ["O", 0.898, 0.908, 0.6686], ["O", 0.3007, 0.8977, 0.6473], ["O", 0.6249, 0.1431, 0.4116], ["O", 0.5251, 0.074, 0.6111], ["O", 0.7648, 0.9046, 0.2673], ["P", 0.0904, 0.7878, 0.524], ["O", 0.5303, 0.0044, 0.6912], ["O", 0.6398, 0.8254, 0.8883], ["O", 0.0582, 0.6315, 0.4228], ["O", 0.2072, 0.5973, 0.476], ["O", 0.7248, 0.0733, 0.747], ["O", 0.596, 0.8299, 0.7181], ["O", 0.9487, 0.1647, 0.4254], ["O", 0.8058, 0.7715, 0.328], ["P", 0.2255, 0.9402, 0.6075], ["O", 0.5916, 0.505, 0.6075], ["P", 0.2921, 0.6212, 0.5237], ["O", 0.6224, 0.2385, 0.8142], ["O", 0.5336, 0.4444, 0.5171], ["O", 0.2921, 0.8079, 0.8533], ["O", 0.1201, 0.2353, 0.2637], ["P", 0.5006, 0.4073, 0.5727], ["N", 0.3006, 0.2405, 0.8897], ["P", 0.9258, 0.0864, 0.3782], ["O", 0.2452, 0.9773, 0.7354], ["P", 0.9994, 0.235, 0.2275], ["O", 0.6938, 0.9712, 0.449], ["O", 0.2193, 0.8574, 0.4884], ["O", 0.3843, 0.7898, 0.5263], ["O", 0.6826, 0.7318, 0.4077], ["P", 0.2255, 0.8237, 0.2201], ["O", 0.64, 0.9852, 0.2191], ["N", 0.9214, 0.0777, 0.1996], ["O", 0.2737, 0.5729, 0.885], ["O", 0.283, 0.6273, 0.7967], ["O", 0.0357, 0.1528, 0.6334], ["O", 0.9851, 0.8344, 0.5099], ["P", 0.6635, 0.2539, 0.8696], ["O", 0.9452, 0.402, 0.4687], ["P", 0.7992, 0.044, 0.2369], ["O", 0.8966, 0.7087, 0.3979], ["O", 0.5713, 0.1273, 0.8958], ["O", 0.1391, 0.7121, 0.7361], ["O", 0.0738, 0.3659, 0.2006], ["O", 0.5845, 0.5654, 0.8855], ["O", 0.1591, 0.0731, 0.5405], ["P", 0.9995, 0.0084, 0.6285], ["P", 0.4992, 0.8575, 0.2377], ["P", 0.27, 0.5038, 0.7657], ["O", 0.1738, 0.9103, 0.1997], ["O", 0.3014, 0.7576, 0.3468], ["O", 0.0791, 0.6152, 0.8444], ["P", 0.5932, 0.0006, 0.4195], ["N", 0.1418, 0.8093, 0.5756], ["O", 0.5043, 0.892, 0.293], ["O", 0.4062, 0.5815, 0.5085], ["O", 0.085, 0.8241, 0.8942], ["P", 0.4595, 0.7893, 0.3371], ["O", 0.387, 0.179, 0.6801], ["O", 0.9304, 0.9278, 0.5819], ["O", 0.2035, 0.8102, 0.2766], ["O", 0.4399, 0.9129, 0.4495], ["O", 0.2083, 0.5548, 0.5648], ["P", 0.83, 0.0565, 0.7815], ["N", 0.2037, 0.2424, 0.8962], ["P", 0.1314, 0.7807, 0.8535], ["P", 0.8686, 0.8493, 0.2791], ["O", 0.4844, 0.2547, 0.5783], ["O", 0.9859, 0.8308, 0.7354], ["O", 0.5646, 0.6603, 0.7843], ["O", 0.1627, 0.8918, 0.3992], ["P", 0.568, 0.9503, 0.7372], ["O", 0.355, 0.2107, 0.1972], ["N", 0.4503, 0.0532, 0.524], ["O", 0.3437, 0.3768, 0.5633], ["O", 0.0141, 0.6297, 0.5102], ["P", 0.6636, 0.5149, 0.8541], ["O", 0.8237, 0.3058, 0.8691], ["H", 0.2893, 0.112, 0.2024], ["H", 0.0667, 0.6218, 0.1875], ["H", 0.189, 0.5983, 0.2134], ["H", 0.3631, 0.2538, 0.2273], ["H", 0.5725, 0.8474, 0.9016], ["H", 0.8401, 0.2292, 0.8595], ["H", 0.6085, 0.6665, 0.8832], ["H", 0.7046, 0.9078, 0.8707]]}, "structure_after_r2scan": {"lattice_angstrom": [[11.0, 0.0, 0.0], [-5.5, 9.526, 0.0], [0.0, 0.0, 28.51]], "sites_fractional": [["Mo", 0.1691, 0.6922, 0.0464], ["S", 0.8348, 0.3594, 0.9915], ["S", 0.8359, 0.3583, 0.1012], ["Mo", 0.3358, 0.0265, 0.0464], ["S", 0.0015, 0.6913, 0.9921], ["S", 0.0025, 0.6927, 0.1012], ["Mo", 0.1694, 0.1933, 0.0461], ["S", 0.8362, 0.859, 0.9913], ["S", 0.8361, 0.8596, 0.1012], ["Mo", 0.3357, 0.5262, 0.0462], ["S", 0.0027, 0.1925, 0.991], ["S", 0.0027, 0.193, 0.1006], ["Mo", 0.5028, 0.8597, 0.0461], ["S", 0.1687, 0.526, 0.9914], ["S", 0.1685, 0.5243, 0.1007], ["Mo", 0.5024, 0.3595, 0.0469], ["S", 0.1692, 0.0261, 0.9916], ["S", 0.169, 0.027, 0.1011], ["Mo", 0.6697, 0.693, 0.0464], ["S", 0.3372, 0.3606, 0.9919], ["S", 0.3352, 0.3599, 0.1014], ["Mo", 0.8364, 0.026, 0.0461], ["S", 0.5027, 0.693, 0.9915], ["S", 0.5026, 0.6931, 0.1011], ["Mo", 0.6687, 0.1925, 0.0462], ["S", 0.3354, 0.8594, 0.9914], ["S", 0.3362, 0.8596, 0.1008], ["Mo", 0.8354, 0.5254, 0.0468], ["S", 0.502, 0.1936, 0.9919], ["S", 0.5026, 0.1923, 0.1015], ["Mo", 0.0026, 0.8596, 0.0464], ["S", 0.6694, 0.5258, 0.9921], ["S", 0.6692, 0.5265, 0.1016], ["Mo", 0.0021, 0.3588, 0.0459], ["S", 0.6696, 0.0262, 0.9913], ["S", 0.6698, 0.0261, 0.101], ["O", 0.7324, 0.7081, 0.7182], ["O", 0.215, 0.195, 0.732], ["O", 0.7974, 0.6286, 0.8258], ["O", 0.0439, 0.6627, 0.3417], ["N", 0.1672, 0.6631, 0.1964], ["O", 0.2555, 0.1317, 0.3194], ["O", 0.9021, 0.6776, 0.6628], ["P", 0.6575, 0.7598, 0.7533], ["P", 0.5841, 0.3305, 0.7744], ["O", 0.1249, 0.85, 0.8062], ["O", 0.2788, 0.3594, 0.4842], ["N", 0.8616, 0.1585, 0.2678], ["O", 0.6524, 0.3893, 0.7301], ["O", 0.4478, 0.6935, 0.2322], ["P", 0.3792, 0.4455, 0.5192], ["O", 0.1336, 0.9834, 0.6397], ["P", 0.2339, 0.637, 0.8493], ["P", 0.3235, 0.1443, 0.7249], ["O", 0.9748, 0.132, 0.7561], ["O", 0.677, 0.4091, 0.8789], ["O", 0.0034, 0.9551, 0.2991], ["P", 0.8422, 0.1084, 0.475], ["O", 0.1251, 0.5265, 0.2904], ["O", 0.4859, 0.6591, 0.3374], ["P", 0.9995, 0.9951, 0.532], ["O", 0.5135, 0.8673, 0.3844], ["O", 0.0507, 0.1559, 0.3507], ["O", 0.7825, 0.8908, 0.779], ["O", 0.9347, 0.931, 0.3961], ["P", 0.1216, 0.1166, 0.3065], ["P", 0.1376, 0.202, 0.783], ["P", 0.8817, 0.7683, 0.6941], ["N", 0.1783, 0.3653, 0.7865], ["P", 0.0588, 0.5527, 0.4726], ["P", 0.1648, 0.6625, 0.3096], ["P", 0.0531, 0.7267, 0.3911], ["O", 0.8373, 0.0931, 0.8328], ["O", 0.8799, 0.7236, 0.2538], ["O", 0.3951, 0.8937, 0.2206], ["P", 0.427, 0.1076, 0.5781], ["O", 0.5526, 0.4221, 0.809], ["P", 0.1253, 0.8309, 0.7517], ["P", 0.3874, 0.9375, 0.4973], ["O", 0.4713, 0.9231, 0.776], ["O", 0.3233, 0.5538, 0.7168], ["O", 0.4252, 0.1991, 0.7684], ["P", 0.4673, 0.9417, 0.6437], ["P", 0.8137, 0.7721, 0.3879], ["N", 0.8944, 0.0153, 0.5038], ["O", 0.4923, 0.8327, 0.6268], ["O", 0.7785, 0.0082, 0.3582], ["O", 0.8969, 0.9084, 0.6707], ["O", 0.3042, 0.8982, 0.6478], ["O", 0.6383, 0.1415, 0.3997], ["O", 0.526, 0.0806, 0.6122], ["O", 0.7591, 0.8718, 0.2688], ["P", 0.0933, 0.7998, 0.5237], ["O", 0.5374, 0.0115, 0.6922], ["O", 0.6067, 0.8096, 0.8802], ["O", 0.0534, 0.6045, 0.4229], ["O", 0.2258, 0.6227, 0.4795], ["O", 0.7296, 0.0744, 0.7497], ["O", 0.5977, 0.8342, 0.7196], ["O", 0.9407, 0.1486, 0.4262], ["O", 0.7958, 0.7501, 0.3338], ["P", 0.2256, 0.9422, 0.61], ["O", 0.6019, 0.512, 0.6158], ["P", 0.3092, 0.654, 0.5278], ["O", 0.6565, 0.2688, 0.8061], ["O", 0.5299, 0.4544, 0.5259], ["O", 0.2906, 0.8024, 0.8563], ["O", 0.1212, 0.2039, 0.2647], ["P", 0.5022, 0.4197, 0.5817], ["N", 0.3389, 0.236, 0.882], ["P", 0.9162, 0.0625, 0.3799], ["O", 0.2428, 0.9808, 0.7355], ["P", 0.9954, 0.2067, 0.2304], ["O", 0.6843, 0.9714, 0.4509], ["O", 0.2239, 0.8737, 0.4896], ["O", 0.4045, 0.822, 0.5254], ["O", 0.6898, 0.7195, 0.4168], ["P", 0.2255, 0.8144, 0.2201], ["O", 0.6387, 0.9578, 0.2214], ["N", 0.9187, 0.0513, 0.2016], ["O", 0.2692, 0.5582, 0.8813], ["O", 0.2743, 0.6289, 0.7952], ["O", 0.0354, 0.1531, 0.636], ["O", 0.9871, 0.8458, 0.5108], ["P", 0.6808, 0.2721, 0.8635], ["O", 0.9724, 0.405, 0.4815], ["P", 0.7981, 0.0152, 0.2391], ["O", 0.8993, 0.6927, 0.4014], ["O", 0.579, 0.1406, 0.8847], ["O", 0.139, 0.7165, 0.733], ["O", 0.0674, 0.3399, 0.2052], ["O", 0.5825, 0.5687, 0.8793], ["O", 0.1515, 0.0863, 0.5423], ["P", 0.9985, 0.0084, 0.6307], ["P", 0.4936, 0.84, 0.2406], ["P", 0.2616, 0.5088, 0.7628], ["O", 0.1738, 0.9044, 0.2031], ["O", 0.2925, 0.7255, 0.3463], ["O", 0.0761, 0.6153, 0.8455], ["P", 0.5942, 0.0006, 0.4151], ["N", 0.1443, 0.8197, 0.5754], ["O", 0.5024, 0.8791, 0.2966], ["O", 0.4225, 0.6088, 0.5181], ["O", 0.0828, 0.8316, 0.8925], ["P", 0.455, 0.7716, 0.3388], ["O", 0.3867, 0.1742, 0.6785], ["O", 0.9285, 0.9272, 0.5845], ["O", 0.203, 0.7911, 0.2773], ["O", 0.446, 0.9521, 0.4493], ["O", 0.2236, 0.5975, 0.5692], ["P", 0.835, 0.0551, 0.7838], ["N", 0.2346, 0.2222, 0.8881], ["P", 0.1325, 0.7813, 0.8548], ["P", 0.8633, 0.8203, 0.2835], ["O", 0.4705, 0.2614, 0.5864], ["O", 0.9848, 0.8331, 0.7379], ["O", 0.5524, 0.6533, 0.7833], ["O", 0.1651, 0.8675, 0.4008], ["P", 0.5717, 0.9555, 0.7388], ["O", 0.3521, 0.2025, 0.1987], ["N", 0.4459, 0.0748, 0.5268], ["O", 0.3499, 0.4037, 0.5749], ["O", 0.0192, 0.6435, 0.5081], ["P", 0.6664, 0.5257, 0.8485], ["O", 0.84, 0.3228, 0.8665], ["H", 0.2819, 0.1041, 0.2006], ["H", 0.0689, 0.6206, 0.1832], ["H", 0.1916, 0.5904, 0.2084], ["H", 0.3512, 0.2405, 0.2289], ["H", 0.5612, 0.813, 0.909], ["H", 0.8578, 0.2444, 0.863], ["H", 0.5995, 0.6705, 0.8787], ["H", 0.6976, 0.8944, 0.881]]}, "definitions": "The barrier for holes is the channel's valence edge less the insulator's, and that for electrons is the insulator's conduction edge less the channel's. By our own rule, the glass's valence edge passes over one filled level for every 20 anions, which in oxides usually puts it 0.2 to 0.7 eV under the highest, and with nitrogen can put it further. Its conduction edge passes over up to as many empty levels that are spread over fewer than ten atoms.", "notes_on_the_results": {"why_null": "Most of this design's stacks have no gap, so charge can cross their interfaces and pin the line-up. The mean barriers are left null, as are those of each stack with no gap."}, "run_times": ["r²SCAN and HSE06 on the channel in our DFT code, 2 runs (3 to 12 atoms): 8 to 30 s each on 16 vCPUs (AMD EPYC, Intel Xeon).", "melt, quench and vibrations of the glass with PET-MAD, 6 runs (115 atoms): 1,892 to 2,780 s each on 4 vCPUs (AMD EPYC).", "r²SCAN relaxation of the glass in our DFT code, 4 runs (115 atoms): 360 to 850 s each on 16 vCPUs (AMD EPYC, Intel Xeon).", "levels of the glass in our DFT code, once with HSE06 and twice with dielectric-dependent PBE0, 4 runs (115 atoms): 270 to 405 s each on 16 vCPUs (AMD EPYC).", "r²SCAN relaxation of the glass in our DFT code, with no result, 2 runs: 661 to 1,967 s each on 16 vCPUs (AMD EPYC).", "melt and quench of the film with PET-MAD, 16 runs (137 atoms): 954 to 2,561 s each on 4 vCPUs (AMD EPYC, Intel Xeon).", "relaxation of the sheet on the film with PET-MAD and D3, 16 runs (173 atoms): 569 to 816 s each on 4 vCPUs (AMD EPYC).", "r²SCAN+rVV10 relaxation of the stack in our DFT code, 16 runs (173 atoms): 70 to 200 s each on 16 vCPUs (AMD EPYC, Intel Xeon)."]}